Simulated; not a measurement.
{"formula": "WBe12", "space_group": "I4/mmm", "property": "relaxed structure and formation energy", "method": {"name": "r²SCAN", "program": "dft", "known_error": "On alloys and other crystals with few anions or none in our tests, it missed measured formation enthalpies by 0.05 eV per atom and volumes by 1.5% on average. Its competing phases and elements may have used one too. Put on one zero, their energies agreed within 0.13 meV per atom in nine of ten, but about one magnetic run in fifty ended in another state."}, "notes": ["A learned potential took the relaxation's first steps, and DFT finished it. No distortion of lower symmetry was looked for, except any that an order of spins or orbitals brings, so the crystal may be unstable against one.", "The values with spin–orbit coupling rest on a further run, with no atom moved. All the others leave it out.", "The hull is built from a list of measured and predicted phases of these elements, in the same method. Most of those were relaxed by a learned potential and then loosely by DFT, which in a few left the potential's cell as it was.", "In our tests the cohesive energies of 22 transition metals missed by 0.4 eV per atom on average, and a compound carries its elements' errors in proportion.", "The states at the Fermi level are averaged over about 0.1 eV.", "A label such as Be1 counts that element's sites, in the structure's order.", "The formation energy is relative to bcc W and hcp Be.", "Our list of phases has no other structure of this formula, so none was compared."], "values": {"formation_energy_eV_per_atom": -0.105, "energy_above_hull_meV_per_atom": 0, "cohesive_energy_eV_per_atom": 4.23, "band_gap_eV": 0.0, "states_at_fermi_level_per_eV_per_atom": 0.09, "unenhanced_sommerfeld_coefficient_mJ_per_K2_per_mol_of_atoms": 0.22, "density_g_per_cm3": 4.47, "volume_Å3_per_atom": 8.35, "magnetic_order": "none", "formation_energy_with_spin_orbit_eV_per_atom": -0.101, "band_gap_with_spin_orbit_eV": 0.0, "states_at_fermi_level_with_spin_orbit_per_eV_per_atom": 0.09, "dimensions_of_bonding": 3, "is_polar": false, "nearest_neighbours_Å": {"Be–Be": 2.1, "W–Be": 2.52}, "neighbours": {"W": "20 Be (4 at 2.52, 8 at 2.59 and 8 at 2.75 Å)", "Be1": "10 Be (6 at 2.10 and 4 at 2.21 Å) and 2 W at 2.75 Å [icosahedron]", "Be2": "13 Be at 2.15 to 2.59 Å and 1 W at 2.52 Å", "Be3": "10 Be at 2.10 to 2.35 Å and 2 W at 2.59 Å [distorted icosahedron]"}, "lowest_mixture_of_other_formulas": [{"formula": "W2Be17", "space_group": "R-3m", "share_of_atoms": 0.731, "formation_energy_eV_per_atom": -0.103, "structure_is_from": "Alexandria"}, {"formula": "Be", "share_of_atoms": 0.269}], "energy_above_that_mixture_meV_per_atom": -30}, "structure": {"cell": {"a": 7.197, "c": 4.193}, "sites": [["W", "2a", 0, 0, 0], ["Be", "8f", 0.25, 0.25, 0.25], ["Be", "8i", 0.3508, 0, 0], ["Be", "8j", 0.2897, 0.5, 0]], "relaxed_in": "r²SCAN", "before_relaxation": {"source": "a calculated one from the Materials Project", "space_group": "I4/mmm", "cell": {"a": 7.204, "c": 4.201}, "sites": [["W", "2a", 0, 0, 0], ["Be", "8f", 0.25, 0.25, 0.25], ["Be", "8i", 0.3504, 0, 0], ["Be", "8j", 0.2896, 0.5, 0]]}}, "notes_on_the_results": {"notes": ["The relaxed crystal is itself among the listed phases, one from the Materials Project, and the Materials Project or the COD lists a sample in its space group.", "No lower state came from starting with parallel or opposed spins."]}, "run_times": {"relaxation_and_ground_state": ["r²SCAN single point, 6 runs (13 atoms): from 4 s (96 k-points, spin-polarised) to 9 s (864 k-points) on 4 vCPUs (AMD EPYC), summing to 38 s.", "r²SCAN single point, 3 runs (26 atoms, spin-polarised, light settings): from 6 s (160 k-points) to 9 s (180 k-points) on 16 vCPUs (AMD EPYC), summing to 22 s.", "r²SCAN relaxation (13 atoms, 360 k-points, 5 steps): 6 s on 16 vCPUs (AMD EPYC).", "r²SCAN single point with band energies (13 atoms, 384 k-points, bands at 195 k-points): 4 s on 16 vCPUs (AMD EPYC).", "r²SCAN single point with density of states (13 atoms, 192 k-points, 1,536-point k-mesh for the density of states): 9 s on 4 vCPUs (AMD EPYC).", "r²SCAN+SOC single point with density of states (13 atoms, 192 k-points, 1,536-point k-mesh for the density of states): 14 s on 16 vCPUs (AMD EPYC).", "Together these used 15 vCPU-minutes."]}}